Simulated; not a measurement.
{"formula": "Sc4InGaO", "space_group": "Cmcm", "property": "optical response and colour of a metal", "method": {"name": "r²SCAN", "program": "dft", "known_error": "In our tests on 21 metals, its reflectance near 633 nm missed the measured one by 4 percentage points in the median, but by 19 to 28 in copper, TiN and AuAl₂, and in an earlier test by 38 in VN."}, "notes": ["The spectrum is that of independent particles, without local fields or spin–orbit coupling. The free electrons' damping isn't calculated, but taken as 0.1 eV. The transitions between bands are smeared by 0.1 eV, and their lifetimes, which would smooth peaks and dips, are left out.", "A reflectance is a flat surface's at normal incidence, and the colour is that of its mirror reflection in daylight. They and ε are means over polarisations. The film is free-standing and has that mean ε, and the sunlight is AM1.5G. The sphere is far smaller than the wavelength, and a value for a range is a mean over photon energy."], "caution": "Some of these results are doubtful; see the notes after them.", "values": {"unscreened_plasma_energy_of_free_electrons_eV": null, "polarisation_of_plasmon_and_onset": "none, as they are those of the mean ε", "lowest_plasmon_eV": null, "interband_onset_eV": null, "reflectance_percent": {"450 nm": 43, "550 nm": 46, "633 nm": 51, "650 nm": 51}, "permittivity_at_633_nm": {"ε1": -0.74, "ε2": 17}, "interband_ε2": {"0.5 eV": 16, "0.75 eV": 34, "1 eV": 38, "1.25 eV": 39, "1.5 eV": 25, "2 eV": 16, "3 eV": 12, "5 eV": 7.7}, "plasmonic_quality_−ε1/ε2_at_633_nm": 0.04, "colour_CIELAB": {"L*": 74, "a*": 4, "b*": 4, "C*": 5}, "sunlight_absorbed_by_an_opaque_piece_percent": 47, "daylight_through_a_10_nm_film_percent": 33, "width_of_hyperbolic_range_eV": 0.0, "absorption_of_a_small_sphere_in_water_um2_per_um3": {"400 to 700 nm": 20, "700 to 1350 nm": 5.1}, "mean_interband_ε2_from_800_to_2500_nm": 32}, "structure": {"cell": {"a": 6.028, "b": 15.002, "c": 6.035}, "sites": [["Sc", "4c", 0, 0.0793, 0.25], ["Sc", "4c", 0, 0.4102, 0.25], ["Sc", "8d", 0.25, 0.25, 0], ["In", "4c", 0, 0.6068, 0.25], ["Ga", "4c", 0, 0.885, 0.25], ["O", "4c", 0, 0.2519, 0.25]], "relaxed_in": "r²SCAN", "starting_structure": "a calculated one from the Alexandria database"}, "ground_state": {"method": "r²SCAN", "program": "dft", "energy_above_hull_meV_per_atom": 63, "magnetic_order": "none"}, "notes_on_the_results": {"notes": ["In this method it is a semimetal, whose few free carriers depend on how the Fermi level is smeared. Their plasma energy comes out about 1.4 eV (1.3 along a, 1.4 along b and 1.3 along c), which is too rough to count as a value, and the plasmon gets none either.", "Up to 8 eV, the mean ε₂ of the transitions between bands has a local peak of 44 at 1.1 eV. It is already over 1 at 0.3 eV, the lowest energy that is looked at, so no onset is given.", "At 633 nm, depending on the polarisation, it reflects 50% along a, 55% along b and 50% along c, a contrast of 5 points.", "The absorption of a small sphere of it in water has no strong, clear peak between 0.5 and 5 eV, but rises to 62 μm² per μm³ by 5 eV. The sphere's plasmon needs ε₁ near −3.5 and a small ε₂.", "From 3.17 eV to 4.59 eV, ε₁ is negative for one polarisation and positive for another, and that is the widest of several such stretches. But to count as hyperbolic it has to be larger in size than ε₂ in both, and no such range is 0.05 eV wide. Within that stretch it comes nearest at 4.08 eV, where ε is −2.1 + 7.9i along a, 4.6 + 6.4i along b and −1.9 + 8.0i along c.", "The remaining notes are on the crystal's structure and ground state.", "The ground state's bands, in r²SCAN, touch or overlap only slightly, and that functional can close a real gap."]}, "run_times": {"this_property": ["r²SCAN single point with independent-particle optics (14 atoms, 200 k-points, 100-point k-mesh for the optics, 196 bands, k·p interpolation between the k-points): 4.1 min on 4 vCPUs (Intel Xeon)."]}}